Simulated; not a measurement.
{"formula": "ScVCl6", "space_group": "C2/c", "property": "orbital make-up of the electronic states", "method": {"name": "r²SCAN+U+rVV10 (U = 1 eV on V), with Löwdin's projections of the states", "program": "our DFT code", "known_error": "In our tests on eleven compounds of Cr to Ni, VASP's U, which acts on other orbitals than our DFT code's, gave the d states 1 to 9 points more of the valence edge, in one made the lowest empty state another band's, and moved the d states' centre up by up to 0.4 eV and the anion's p down by up to 0.6 in the five where those were compared, while another choice of orbitals often changes a share by 10 to 60% of itself."}, "notes": ["Our DFT code projects the states on free atoms' orbitals, made orthogonal by Löwdin's method, and our own script averages over energy, so counts and shares are approximate.", "A shell's centre is the mean energy of the middle 80% of its filled states, over all its element's atoms, and its marks are the means around their 10% and 90% points. Its count includes its share of the bonds, so a formally empty shell has one too.", "Energies are from the valence-band top, and states are counted down to −17 eV. A shell may have gaps between its marks, so its centre is a mean and needn't be a level. Weight in a distant band can pull a mark far out, and the centre too.", "The U lowers the filled states of the shell that it acts on and raises the empty ones, so these figures depend on its size.", "The shares of the highest filled and the lowest empty state are means over any states that are degenerate with them. Those within 0.3 eV can differ, since a flatter band nearby can outweigh that state.", "The rest of the states lies in shells that aren't named, such as most elements' outer s, or in no orbital, as between the atoms. Most metals' empty p shells aren't projected on, so their neighbours' counts and shares take in part of that weight.", "The d shell of Sc is wide enough to take in part of the neighbours' states, so its weight in the filled states can be too high.", "The remaining notes are on the crystal's structure and ground state.", "In our tests on five chlorides and bromides, the gap in r²SCAN with a U was up to 1.5 eV too narrow.", "r²SCAN+U+rVV10 can choose the wrong magnetic order, or give one to a crystal that really has none.", "With a U, an order of the d orbitals can distort a crystal far more than it really does."], "caution": "The crystal's structure or ground state is in some doubt; see the notes after the results.", "values": {"filled_shells": {"Sc 3d": {"electrons_per_atom": 1.5, "centre_eV": null, "lower_mark_eV": null, "upper_mark_eV": -1.6}, "V 3d": {"electrons_per_atom": 3.4, "centre_eV": -1.85, "lower_mark_eV": -4.8, "upper_mark_eV": 0.0}, "Cl 3p": {"electrons_per_atom": 5.4, "centre_eV": -2.44, "lower_mark_eV": -3.8, "upper_mark_eV": -1.2}}, "shares_within_0.3_eV_of_the_valence_band_top_percent": {"V 3d": 65, "Cl 3p": 33, "Sc 3d": 1, "the rest": 1}, "shares_within_0.3_eV_of_the_conduction_band_bottom_percent": {"V 3d": 85, "Cl 3p": 13, "Sc 3d": 1, "the rest": 1}, "shares_of_the_highest_filled_state_percent": {"V 3d": 62, "Cl 3p": 37, "Sc 3d": 1, "the rest": 1}, "shares_of_the_lowest_empty_state_percent": {"V 3d": 87, "Cl 3p": 9, "Sc 3d": 2, "the rest": 2}}, "structure": {"cell": {"a": 6.188, "b": 10.748, "c": 11.714, "beta": 90.51}, "sites": [["Sc", "4e", 0, 0.1673, 0.25], ["V", "4e", 0, 0.4999, 0.25], ["Cl", "8f", 0.144, 0.3385, 0.3699], ["Cl", "8f", 0.1698, 0.3468, 0.8682], ["Cl", "8f", 0.1859, 0.0063, 0.3675]], "relaxed_in": "r²SCAN+U+rVV10 (U = 1 eV on V)", "starting_structure": "a calculated one, made by putting other elements into a structure from the Materials Project or the Crystallography Open Database and relaxing it with the learned potential PET-OMat"}, "ground_state": {"method": "r²SCAN+U+rVV10", "program": "our DFT code", "energy_above_hull_meV_per_atom": 8, "magnetic_order": "antiferromagnetic", "kind_of_order_is_decided_in_this_method": false}, "notes_on_the_results": {"notes": ["Part of Sc 3d lies far down, among the s bands, which pull its lower mark down to −11.9 eV, and can pull its centre too, which comes out at −3.46 eV, so neither is given as a value.", "The remaining notes are on the crystal's structure and ground state.", "The crystal's relaxation began in space group P-31c with 16 atoms in the primitive cell, and didn't keep that symmetry.", "The magnetic order is undecided, since the lowest states are too close to rank with confidence.", "The gap depends on the order: in r²SCAN+U+rVV10 and on the same k-points, another state, with a net moment of 2.0 μB per formula unit, has a gap that is 0.07 eV narrower.", "The electrons with a U may settle in several states, and this is the lowest that a search found in this cell."]}, "run_times": {"this_property": ["Our DFT code, r²SCAN+U+rVV10 single point with density of states (16 atoms, 75 k-points, 605-point k-mesh for the density of states, spin-polarised): 94 s on 16 vCPUs (AMD EPYC)."]}}